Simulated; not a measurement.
{"formula": "SrCa2Sc6O12", "space_group": "P-3", "property": "band gap under pressure", "method": {"name": "r²SCAN, from cells of slightly less and more volume with the shape and atoms relaxed, at 0 K", "program": "dft", "known_error": "In our tests of r²SCAN on nine mostly stiff crystals without moments, the gap's dE/d ln V was on average 1.0 eV from the measured one and its dE/dP 7 meV per GPa, though a soft crystal's error per GPa can be many times that."}, "notes": ["The remaining notes are on the crystal's structure and ground state.", "The gap in r²SCAN is typically 20 to 30% too narrow, by our tests."], "values": {"gap_slope_with_pressure_meV_per_GPa": 34.3, "gap_slope_with_log_volume_eV": -5.42, "least_direct_gap_slope_with_log_volume_eV": -5.42, "hydrostatic_bulk_modulus_GPa": 158}, "structure": {"cell": {"a": 9.632, "c": 3.164}, "sites": [["Sr", "1a", 0, 0, 0], ["Ca", "2d", "1/3", "2/3", 0.2483], ["Sc", "6g", 0.002, 0.3501, 0.2552], ["O", "6g", 0.1078, 0.8099, 0.2467], ["O", "6g", 0.1275, 0.525, 0.7498]], "relaxed_in": "r²SCAN", "starting_structure": "a calculated one from the Materials Project"}, "ground_state": {"method": "r²SCAN", "program": "dft", "energy_above_hull_meV_per_atom": 30, "band_gap_eV": 3.52, "magnetic_order": "none"}, "notes_on_the_results": {"notes": ["With 2% less and more volume (steps of 0.02 in ln V), and the shape and atoms relaxed, the pressure changes by +3.29 and −3.04 GPa, which is a bulk modulus of 158 GPa. Each 1% of volume changes a by 0.36% and c by 0.27%.", "The r²SCAN gap changes by +109 meV when squeezed and by −108 meV when stretched, so dE/d ln V is −5.42 eV and dE/dP is 34.3 meV per GPa.", "The gap stays direct, so the least direct gap has nearly the same slope."]}, "run_times": {"this_property": ["r²SCAN relaxation in a fixed cell, 5 runs (21 atoms, 192 k-points): from 11 s (3 steps) to 24 s (5 steps) on 16 vCPUs (AMD EPYC), summing to 95 s.", "r²SCAN single point with band energies, 3 runs (21 atoms, 45 k-points, bands at 41 k-points): 6 to 9 s each on 16 vCPUs, summing to 23 s.", "Together these used 31 vCPU-minutes."]}}